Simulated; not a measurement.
{"formula": "Li5SbO4", "space_group": "P2_1/m", "property": "refractive index and optical absorption", "method": {"name": "r²SCAN by independent particles, moved to HSE06's gap, without excitons, local fields, phonons or spin–orbit coupling", "program": "dft", "known_error": "In our tests on 54 crystals with direct gaps over 1.2 eV, it missed the refractive index measured below the gap by 3% on average, while Abbe numbers were about a quarter too high, and absorption near the edge was often only half the measured."}, "notes": ["Local fields, which are strong in a molecule or a molecular ion, would lower the index most along its bonds, and can halve the birefringence. If p, d or f levels of Sb form a band edge, spin–orbit coupling mixes them, which can brighten a weak or forbidden transition, though not one that parity forbids, and can shrink the spread between polarisations.", "Coordinates of k are in the reciprocal axes of the conventional cell.", "The remaining notes are on the crystal's structure and ground state.", "The gap in r²SCAN is typically 20 to 30% too narrow, by our tests."], "values": {"refractive_index_at_long_wavelengths": 1.86, "electronic_permittivity": 3.46, "refractive_index_at_589_nm": 1.92, "refractive_index_at_589_nm_by_polarisation": {"at 25° from c": 1.85, "along b": 1.94, "at 38° from a": 1.96}, "birefringence_at_long_wavelengths": 0.092, "birefringence_at_589_nm": 0.112, "abbe_number": 21, "onset_of_direct_absorption_at_1_per_μm_eV": 4.43, "onset_above_band_gap_eV": 0.34, "onset_of_direct_absorption_at_10_per_μm_eV": 4.56, "direct_absorption_at_589_nm_per_μm": 0, "efficiency_of_an_ideal_solar_cell_0.5_μm_thick_by_direct_absorption_percent": 0.0}, "structure": {"cell": {"a": 5.016, "b": 5.92, "c": 7.692, "beta": 102.85}, "sites": [["Li", "2e", 0.171, 0.25, 0.2158], ["Li", "4f", 0.2601, 0.0118, 0.5347], ["Li", "4f", 0.3287, 0.5183, 0.8909], ["Sb", "2e", 0.8298, 0.25, 0.7837], ["O", "2e", 0.3918, 0.25, 0.0491], ["O", "2e", 0.5398, 0.25, 0.5602], ["O", "4f", 0.0176, 0.5025, 0.6993]], "relaxed_in": "r²SCAN", "starting_structure": "a calculated one from the Alexandria database"}, "ground_state": {"method": "r²SCAN", "program": "dft", "energy_above_hull_meV_per_atom": 72, "magnetic_order": "none"}, "notes_on_the_results": {"notes": ["Every transition is moved up by 0.76 eV, which makes the least direct gap 4.43 eV, as in HSE06. The band gap in HSE06 is 4.09 eV, and without phonons nothing is absorbed between the two.", "The transition across r²SCAN's least direct gap, at a point near k = (0.5, 0.31, 0.01), is weak: its Kane energy 2|p|²/m is 0.68 eV, as a mean over polarisations. The first transition at that point whose mean Kane energy is 1 eV or more lies 0.60 eV higher.", "Some polarisation reaches 1 per μm at 4.43 eV, and at 4.63 eV all of them do, a spread of 0.20 eV. The first polarisation lies perpendicular to the bc plane and the last at 6° from c, 86° apart.", "Up to 11 eV, the mean ε₂, smoothed by 0.1 eV, has peaks of 2.9 at 4.9 eV, 4.8 at 5.5 eV, 3.5 at 7.0 eV and 3.4 at 8.9 eV.", "The onsets share the error of HSE06's gap. In our tests on crystals other than halides to which it gave 4 to 6 eV, HSE06 missed 14 measured band gaps by 0.4 eV on average, nearly always too narrow, and 28 edges of absorption by as much, either way."]}, "run_times": {"this_property": ["HSE06 single point with band energies (20 atoms, 24 k-points, bands at 6 k-points): 17 s on 16 vCPUs (Intel Xeon).", "r²SCAN single point with independent-particle optics (20 atoms, 80 k-points, 40-point k-mesh for the optics, 107 bands, k·p interpolation between the k-points): 63 s on 4 vCPUs (Intel Xeon).", "r²SCAN single point with independent-particle optics (20 atoms, 80 k-points, 1 k-point for the optics, 32 empty bands): 24 s on 4 vCPUs (Intel Xeon).", "Together these used 10 vCPU-minutes."]}}